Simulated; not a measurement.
{"formula": "BiFeO4", "space_group": "Cmmm", "property": "magnetocrystalline anisotropy and orbital moments", "method": {"name": "r²SCAN with spin–orbit coupling, in the projected form, by second variation", "program": "dft", "known_error": "On insulators with first-row d³ or high-spin d⁵ ions in our tests, it missed the measured anisotropy by up to 0.35 meV per magnetic atom. On eight of those in the DFT code, second variation missed by up to 0.13 meV, which was half of that crystal's measured value, and gave the wrong sign for one with a tiny anisotropy. r²SCAN has no unique form for spins that can tilt. On 60 random magnets with small cells, in the DFT code but with older PAW data and coarser k-meshes, the spin–orbit part in its multicollinear form, which we trust less, differed from the projected form's by a median of 21%, and had the other sign for 6. In the projected form, second variation came within 10% of self-consistent runs for 56 of the 58 of those that had both."}, "notes": ["With so heavy an element, second variation can be a third off a self-consistent result.", "The anisotropy is for 0 K, and includes the dipolar energy. We haven't tested the orbital moments against measurements.", "An element's sites are numbered as they come in the structure.", "The remaining notes are on the crystal's structure and ground state.", "In our tests on oxides, the gap in r²SCAN with a U missed measured ones by 0.5 eV on average, and was about as often too wide as too narrow.", "r²SCAN+U can choose the wrong magnetic order, or give one to a crystal that really has none."], "caution": "Some of these results are doubtful; see the notes after them.", "structure": {"cell": {"a": 6.603, "b": 6.774, "c": 3.243}, "sites": [["Bi", "2a", 0, 0, 0], ["Fe", "2c", 0.5, 0, 0.5], ["O", "4g", 0.3143, 0, 0], ["O", "4j", 0, 0.203, 0.5]], "relaxed_in": "r²SCAN+U (U = 2.5 eV on Fe)", "starting_structure": "a calculated one from the Alexandria database"}, "values": {"anisotropy_constant_MJ_per_m3": 0.43, "anisotropy_energy_meV_per_magnetic_atom": 0.19, "easy_axis": "[1 −0.07 0]", "hard_axis": "[0.07 1 0]", "direction_is_clear_of_the_known_error": false, "orbital_moments_μB": {"spins along [1 −0.07 0]": {"Fe": 0.016, "O2": -0.002}, "spins along c": {"Fe": 0.015, "O2": 0.001}}}, "ground_state": {"method": "r²SCAN+U", "program": "dft", "energy_above_hull_meV_per_atom": 42, "magnetic_order": "antiferromagnetic"}, "notes_on_the_results": {"notes": ["In the calculated order, spins are opposed in all of the Fe–Fe pairs at 3.24 Å. The real crystal's pattern can be another.", "Spin–orbit coupling is added to the collinear state by second variation. In r²SCAN the spin moments within atomic spheres are Fe ±3.88, O2 ±0.04 μB. This calculation leaves out the U, so its moments and gap differ from the ground state's. Without spin–orbit coupling, and on a rough k-mesh, the gap is about 0.5 eV.", "The easiest direction comes out as [1 −0.07 0]. Spins along c cost 0.193 meV per magnetic atom more, and along [0.07 1 0], the hardest, 0.432. The barrier between the first two is K = 0.43 MJ/m³. In our tests on insulators semilocal functionals have missed by as much as this K, so which direction is easiest is in some doubt. The order has less symmetry than the crystal, and this is for the domain whose spins are reversed by the shortest step along [1 −1 0] and kept by that along [110].", "In meV per magnetic atom, the energy along c less that along [1 −0.07 0] is made of +0.129 from spin–orbit coupling in second variation and +0.064 from the dipolar fields between the atoms (without a sample's shape). Half the change in each element's spin–orbit energy is Bi +0.092, Fe +0.034, O +0.008. That splits what two elements cause together equally between them, and would add up to the first part if second order were exact.", "Orbital moments are means over a site's atoms, projected on orthogonalised (Löwdin) atomic orbitals, in second variation, and positive where parallel to the atom's spin.", "The dipolar part is summed over the spin density of the run without spin–orbit coupling. It leaves out each atom's field on itself, taking an atom to be all the points that lie nearest to it. With touching spheres as the atoms, it would be +0.074 meV per magnetic atom, in place of +0.064.", "In its projected form, r²SCAN sees the spin density only along the direction that is being tested, so a tilt of the spins away from that direction has no exchange field.", "The finest k-mesh has 1,008 points, with a smearing of 0.05 eV. The directions are compared by their free energies at that smearing. The PAW data and the cutoff, of 594 eV, are the defaults of the DFT code."]}, "run_times": {"this_property": ["r²SCAN single point (12 atoms, 126 k-points, spin-polarised): 12 s on 4 vCPUs (Intel Xeon).", "NumPy and SciPy, dipolar sum over the spin density: 5 s on 4 vCPUs (Intel Xeon).", "r²SCAN single point with force-theorem magnetic anisotropy, continued from the converged state (12 atoms, 126 k-points, 1,008-point k-mesh for the non-self-consistent bands, spin-polarised): 2.6 min on 4 vCPUs (Intel Xeon).", "Together these used 12 vCPU-minutes."]}}